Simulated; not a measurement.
{"formula": "SrFeZnP", "space_group": "P4/nmm", "property": "relaxed structure and formation energy", "method": {"name": "r²SCAN+rVV10", "program": "dft"}, "notes": ["A learned potential took the relaxation's first steps, and DFT finished it. No distortion of lower symmetry was looked for, except any that an order of spins or orbitals brings, so the crystal may be unstable against one.", "The hull is built from a list of measured and predicted phases of these elements, in the same method. Most of those were relaxed by a learned potential and then loosely by DFT, which in a few left the potential's cell as it was.", "In our tests the cohesive energies of 22 transition metals missed by 0.4 eV per atom on average, and a compound carries its elements' errors in proportion.", "The states at the Fermi level are averaged over about 0.1 eV.", "Our list of phases has no other structure of this formula, so none was compared.", "r²SCAN puts the magnetic metals Cr, Fe and Co too low in energy beside many of their compounds, so one that has been made can seem unstable, most of all where that element is among its competing phases. In our tests, the formation energies of CoSb, Co₂P, Zr₂Co, HfCo₂, FeGe, FeSi and Cr₃Si lay about 0.1 to 0.2 eV per atom above measured ones, but those of Pt's alloys with Cr or Fe (CrPt₃, FePt, FePt₃ and Fe₃Pt) lay about as far below.", "In square sheets of Fe in tetrahedra, r²SCAN gives moments that are too large, and often a gap. Real crystals with such sheets are mostly metals, with smaller moments or, as in FeSe and LiFeAs, no magnetic order.", "r²SCAN+rVV10 can give a metal moments that are too large, or that the real one lacks, and can choose the wrong order."], "caution": "Some of these results are doubtful; see the notes after them.", "values": {"formation_energy_eV_per_atom": -0.528, "energy_above_hull_meV_per_atom": 186, "cohesive_energy_eV_per_atom": 3.55, "band_gap_eV": 0.0, "states_at_fermi_level_per_eV_per_atom": 0.48, "unenhanced_sommerfeld_coefficient_mJ_per_K2_per_mol_of_atoms": 1.12, "density_g_per_cm3": 4.87, "volume_Å3_per_atom": 20.43, "magnetic_order": "antiferromagnetic", "kind_of_order_is_decided_in_this_method": true, "net_moment_μB_per_formula_unit": 0.0, "dimensions_of_bonding": 3, "is_polar": false, "nearest_neighbours_Å": {"Fe–P": 2.29, "Zn–Zn": 2.67, "Sr–P": 3.09}, "neighbours": {"Sr": "4 P at 3.09 Å, 4 Fe at 3.42 Å and 4 Zn at 3.45 Å", "Fe": "4 P at 2.29 Å and 4 Fe at 2.67 Å [FeP₄ tetrahedron]", "Zn": "4 Zn at 2.67 Å and 4 Sr at 3.45 Å", "P": "4 Fe at 2.29 Å and 4 Sr at 3.09 Å [PFe₄Sr₄ square antiprism]"}, "shortest_distances_of_other_pairs_Å": {"Sr–Sr": 3.77}, "lowest_mixture_of_other_formulas": [{"formula": "Sr2ZnP2", "space_group": "Cmc2_1", "share_of_atoms": 0.572, "formation_energy_eV_per_atom": -1.119, "structure_is_from": "Alexandria"}, {"formula": "Fe", "share_of_atoms": 0.229}, {"formula": "Sr4Zn51", "space_group": "R-3", "share_of_atoms": 0.146, "formation_energy_eV_per_atom": -0.218, "structure_is_from": "the Materials Project"}, {"formula": "SrFe2P2", "space_group": "I4/mmm", "share_of_atoms": 0.053, "formation_energy_eV_per_atom": -0.795, "structure_is_from": "the Materials Project"}], "energy_above_that_mixture_meV_per_atom": 186}, "structure": {"origin_choice": 2, "cell": {"a": 3.774, "c": 11.477}, "sites": [["Sr", "2c", 0.25, 0.25, 0.2487], ["Fe", "2a", 0.75, 0.25, 0], ["Zn", "2b", 0.75, 0.25, 0.5], ["P", "2c", 0.25, 0.25, 0.8867]], "relaxed_in": "r²SCAN+rVV10", "before_relaxation": {"source": "a calculated one from the Alexandria database", "space_group": "P4/nmm", "origin_choice": 2, "cell": {"a": 3.773, "c": 11.467}, "sites": [["Sr", "2c", 0.25, 0.25, 0.24], ["Fe", "2a", 0.75, 0.25, 0], ["Zn", "2b", 0.75, 0.25, 0.5], ["P", "2c", 0.25, 0.25, 0.8997]]}}, "notes_on_the_results": {"notes": ["Through its 4 P, Sr shares edges with 4 Sr and 4 Fe, and corners with 4 Sr (Sr–P–Sr 120°) and 8 Fe. Through its 4 P, Fe shares edges with 4 Sr and 4 Fe, and corners with 8 Sr and 4 Fe (Fe–P–Fe 111°). That count leaves out Zn.", "The formation energy is relative to fcc Sr (ferromagnetic in r²SCAN+rVV10, unlike the real metal; the moments lower that metal by about 8 meV per Sr atom), ferromagnetic bcc Fe, hcp Zn and black P (measured enthalpies usually start from red P or else from white P, which lies higher).", "In its magnetic order, a distortion strains the crystal by up to 1.2%, which is averaged out in the structure that is given."], "on_the_method": {"known_error": "On compounds with a large volume per atom in our tests, it missed measured formation enthalpies by 0.06 eV per atom and volumes by 1.7% on average. Its competing phases and elements may have used any of our builds. Put on one zero, their energies agreed within 0.13 meV per atom in nine of ten, but about one magnetic run in fifty ended in another state."}}, "run_times": {"relaxation_and_ground_state": ["The learned potential PET-OMat, first guess at the structure, which DFT may not use (8 atoms): 9 s on 4 vCPUs (AMD EPYC).", "r²SCAN+rVV10 single point, 11 runs (8 atoms): from 10 s (288 k-points, light settings) to 26 s (288 k-points, spin-polarised, light settings) on 4 vCPUs, summing to 3.2 min.", "r²SCAN+rVV10 single point, 22 runs (spin-polarised): from 8 s (16 atoms, 144 k-points, light settings) to 37 s (32 atoms, 72 k-points, light settings) on 16 vCPUs, summing to 5.8 min.", "r²SCAN+rVV10 relaxation, 10 runs (spin-polarised): from 13 s (8 atoms, 256 k-points, 6 steps) to 97 s (32 atoms, 64 k-points, 12 steps) on 16 vCPUs (AMD EPYC), summing to 5.7 min.", "r²SCAN+rVV10 single point with band energies (16 atoms, 294 k-points, bands at 152 k-points, spin-polarised): 38 s on 16 vCPUs (AMD EPYC).", "Together these used 3.4 vCPU-hours."]}}